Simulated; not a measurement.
{"material": "perovskite BaTiO₃ with 6 Sr for Ba and 6 Hf for Ti in 8 formula units, with its cations in a quasi-random order, stress-free", "wanted": "its permittivity, soft modes and gap, as a capacitor's dielectric", "series": ["perovskite BaTiO₃ with 6 Sr for Ba and 6 M for Ti in 8 formula units, with its cations in a quasi-random order, stress-free: M changes", "perovskite BaTiO₃ with 6 Sr for Ba in 8 formula units, made neutral, with its cations in a quasi-random order, stress-free: what makes it neutral changes", "perovskite BaTiO₃ with n times 1 Sr for Ba and 1 Hf for Ti, with its cations in a quasi-random order, stress-free: the share changes", "perovskite BaTiO₃ with 6 M for Ba and 6 Hf for Ti in 8 formula units, with its cations in a quasi-random order, stress-free: M changes", "perovskite ATiO₃ with 6 Sr for A and 6 Hf for Ti in 8 formula units, with its cations in a quasi-random order, stress-free: A changes"], "method": "Plane-wave PAW DFT in VASP 6.6.1 (a patched build, r10), at 0 K and without spin, in a neutral periodic cell, Ba₂Sr₆Ti₂Hf₆O₂₄. It has a cutoff of 600 eV, mostly the GW potentials, a correction for Pulay stress, and 8 k-points, moved a quarter of a step off Γ. Its cations' order is the one in that cell whose pair correlations are nearest to a random alloy's. The learned potential PET-MAD searched for distortions from 34 shaken starts, and PBEsol relaxed its lowest 2 minima and went on from the lowest. As the cell repeats, its remaining Ba and Ti atoms form endless rows of sites under 4 Å apart. Each functional relaxed the atoms and the lattice itself, and went on downhill wherever a vibration at Γ was unstable, alone or with a strain, whose stiffness was taken from the learned potential. So only distortions with this cell's period were tried. Force constants are by central differences: along all 117 directions in PBEsol, and along the soft and polar ones (19 in r²SCAN+rVV10 and 18 in the LDA) in the others, with PBEsol's between the rest. Optical permittivities and Born charges are by perturbation theory, which VASP doesn't have for meta-GGAs. So each permittivity that is labelled r²SCAN+rVV10 has that functional's structure and forces, but PBEsol's optical part and Born charges on that structure. For fields of 1 MV/cm, the atoms are relaxed at fixed strain under the field's forces on their zero-field Born charges, with the symmetry that the field leaves. Gaps are on a finer mesh through Γ. A hybrid's is for the r²SCAN+rVV10 structure, as PBEsol's gap there plus the hybrid's change from it on a coarse mesh. The dielectric-dependent hybrid is PBE0 with its share of exact exchange set to 1 over PBEsol's mean optical permittivity there.", "definitions": "Permittivities are relative and at fixed strain, for one domain with classical ions at 0 K, and have no part from moving walls, hopping defects or carriers. a, b and c are the conventional axes of the ideal perovskite structure, as this cell deforms them. Where it shears them, values along a, b and c are along the three perpendicular directions that lie nearest to them. A mean is a third of the trace. A numerical range is for every force constant being 0.1 eV/Å² stiffer or softer, and a permittivity is given as over a value where a direction that carries a dipole is too flat to resolve. The permittivity between two fields is the change in electric displacement over the change in field, each applied to the relaxed cell. An axis's soft mode is the lowest transverse vibration that gives at least a tenth of the ions' permittivity along it, or else the one that gives most. Where several give about a tenth, a slight change in the forces can change which that is. A negative frequency is an imaginary one. A polar distortion is one that allows a polarisation which the ions on their ideal sites wouldn't, and may be only a dopant's off-centring. Shifts are from the nearest ideal sites, less the anions' mean shift. Their polarisation has no part from the electrons, and includes that of the atoms that move around a dopant or vacancy, which isn't ferroelectricity. Space groups hold within 0.012 Å, and coordinations are Hoppe's effective ones. A cell's framework is the bonds of the cations on Ti's sites, up to 1.3 times each one's mean length. The cell counts as its phase while it keeps most of the ideal framework's bonds, gains few others, and keeps roughly its shape, so it may be tilted, distorted, or rebuilt around a dopant.", "known_errors": ["Against measurements, where the first method is judged by marks that were set beforehand. In these checks alone, a cell with any polar distortion counts as having a 1/ε of 0, since none of the measured crystals is ferroelectric.", "1/ε of zirconates, hafnates, scandates and like perovskites at room temperature, in r²SCAN+rVV10, PBEsol and the LDA: 22 values are off by a mean 10%, 13% and 11%, or with signs −2.5%, −8% and −2.3% (mark 20%). That passes.", "1/ε between undoped oxides or their axes, in r²SCAN+rVV10, PBEsol and the LDA: 20 changes are off by 23%, 24% and 26% of their mean size (mark 50%); the sign is right in 20, 20 and 20 of 20 (mark 80%). That passes. Scored again afterwards, with each polar cell's own permittivity: 20 changes are off by 24%, 26% and 26% of their mean size; the sign is right in 20, 19 and 20 of 20.", "1/ε with doping or alloying, in rutile, perovskites and MgO, where Al in rutile has only a sign, in r²SCAN+rVV10, PBEsol and the LDA: 7 changes are off by 132%, 122% and 136% of their mean size (mark 50%); the sign is right in 8, 5 and 7 of 10 (mark 80%). That misses. Scored again afterwards, with each polar cell's own permittivity: 7 changes are off by 62%, 72% and 63% of their mean size; the sign is right in 8, 6 and 7 of 10.", "The permittivity in a field has no check against measurements for such oxides.", "Undoped oxides' soft modes at room temperature, in r²SCAN+rVV10, PBEsol and the LDA: 11 values are off by a mean 17%, 27% and 15%, or with signs −14%, −27% and −9% (mark 15%). That misses.", "Undoped oxides' lattice constants at room temperature, in r²SCAN+rVV10, PBEsol and the LDA: 12 values are off by a mean 0.2%, 0.3% and 1.2%, or with signs −0.2%, −0.3% and −1.2% (mark 0.5%). That passes.", "Undoped oxides' optical permittivity, which for the first method is PBEsol's on its structure, in r²SCAN+rVV10, PBEsol and the LDA: 7 values are off by a mean 15%, 16% and 15%, or with signs 15%, 16% and 15% (mark 10%). That misses.", "Undoped oxides' gaps, mostly optical ones, in HSE06, the dielectric-dependent hybrid, r²SCAN+rVV10, PBEsol and the LDA: 18 values are off by a mean 8%, 6%, 29%, 42% and 40%, or with signs −2.6%, 3.0%, −29%, −42% and −40% (mark 10%); 11 changes are off by 38%, 20%, 38%, 48% and 43% of their mean size (mark 50%); the sign is right in 10, 11, 10, 9 and 10 of 11 (mark 80%). That passes.", "A ferroelectric cell's permittivity is that of one frozen domain. So a dopant or strain that makes it more polar can lower it here, and yet raise it at room temperature, by bringing the Curie point nearer. No such permittivity has a check against measurements.", "A finer k-mesh moved a soft mode's force constant by up to 0.1 eV/Å² in rutile, anatase and SrTiO₃, which is about 3% of a permittivity of 100, and 30% of one of 1,000. Equivalent axes can differ by as much. Four cases were repeated whole on finer meshes, which moved their gaps by under 1%.", "In the first 63 repeats in Quantum ESPRESSO, with other potentials, PBEsol's 1/ε differed by a median 3%. Soft crystals differed more: KTaO₃'s permittivity was about 330 here and 2,500 there, and BaO's 109 and 75.", "A doped cell is one arrangement, and not an average over them. So the arrangement, and the cell's shape, can decide the sign of a change, and of a trend with the share.", "The learned potential slightly favours polar forms. Of the first 135 cells that were searched again from another seed, two ended lower, by 1 and 4 meV per formula unit. "], "doubts": ["Some of these results are doubtful; see the notes after them."], "static_permittivity_along_a_b_c": {"r²SCAN+rVV10": [45.4, 34.2, 45.4], "PBEsol": [51.3, 38.1, 51.3], "LDA": [47.1, 37.6, 47.1]}, "principal_static_permittivities": {"r²SCAN+rVV10": [32.8, 41.4, 50.8], "PBEsol": [36.0, 46.6, 58.0], "LDA": [35.0, 42.2, 54.7]}, "optical_permittivity_along_a_b_c": {"PBEsol on the r²SCAN+rVV10 structure": [4.86, 4.73, 4.86], "PBEsol": [4.85, 4.73, 4.85], "LDA": [4.89, 4.78, 4.89]}, "along c (the most polarisable axis in PBEsol)": {"static_permittivity's_numerical_range": {"r²SCAN+rVV10": [43.4, 49.0], "PBEsol": [48.9, 54.2], "LDA": [45.0, 49.9]}, "permittivity_between_fields_of_±1_MV_per_cm": {"r²SCAN+rVV10": 45.3, "PBEsol": 50.8, "LDA": 46.8}, "polarisation_gained_in_each_field_uC_per_cm2": {"r²SCAN+rVV10": [3.84, 4.0], "PBEsol": [4.21, 4.62], "LDA": [3.92, 4.19]}, "energy_stored_in_each_field_J_per_cm3": {"r²SCAN+rVV10": [1.91, 2.0], "PBEsol": [2.05, 2.34], "LDA": [1.92, 2.11]}}, "soft_mode_along_a_b_c_per_cm": {"r²SCAN+rVV10": [189, 75, 189], "PBEsol": [81, 68, 81], "LDA": [82, 70, 82]}, "its_share_of_the_ions'_permittivity": {"r²SCAN+rVV10": [0.21, 0.12, 0.21], "PBEsol": [0.12, 0.13, 0.12], "LDA": [0.11, 0.13, 0.11]}, "the_cell's_lowest_and_highest_optical_vibration_per_cm": {"PBEsol": [48, 822]}, "gap_eV": {"r²SCAN+rVV10": 3.37, "PBEsol": 2.99, "LDA": 2.96, "HSE06": 4.53, "dielectric-dependent hybrid": 4.89}, "dielectric-dependent_hybrid's_share_of_exact_exchange": 0.208, "space_group": {"r²SCAN+rVV10": "Cc, with a polar distortion", "PBEsol": "Cc, with a polar distortion", "LDA": "Cc, with a polar distortion"}, "a_b_c_A": {"r²SCAN+rVV10": [4.056, 4.066, 4.056], "PBEsol": [4.048, 4.066, 4.048], "LDA": [4.015, 4.025, 4.015]}, "angles_deg": {"r²SCAN+rVV10": [90.1, 89.9, 89.9], "PBEsol": [90.1, 90.0, 89.9], "LDA": [90.1, 89.9, 89.9]}, "volume_per_formula_unit_A3": {"r²SCAN+rVV10": 66.89, "PBEsol": 66.63, "LDA": 64.87}, "mean_polar_shift_of_Ti_along_a_b_c_A": {"r²SCAN+rVV10": [-0.039, 0.139, 0.039], "PBEsol": [-0.044, 0.148, 0.044], "LDA": [-0.042, 0.136, 0.042]}, "mean_angle_at_the_anions_that_join_octahedra_deg": {"r²SCAN+rVV10": 164.7, "PBEsol": 163.2, "LDA": 162.6}, "what_explains_them_in_r²SCAN+rVV10": {"by_element": {"Ba": {"mean_bond_A": 2.855, "shortest_bond_A": 2.661, "coordination": 10.7, "largest_shift_A": 0.06, "mean_PBEsol_born_charge_along_a_b_c_e": [2.7, 2.72, 2.7]}, "Sr": {"mean_bond_A": 2.748, "shortest_bond_A": 2.527, "coordination": 9.7, "largest_shift_A": 0.15, "mean_PBEsol_born_charge_along_a_b_c_e": [2.58, 2.53, 2.58]}, "Hf": {"mean_bond_A": 2.072, "shortest_bond_A": 2.042, "coordination": 6.0, "largest_shift_A": 0.04, "mean_PBEsol_born_charge_along_a_b_c_e": [5.98, 5.77, 5.98]}, "Ti": {"mean_bond_A": 1.952, "shortest_bond_A": 1.84, "coordination": 5.4, "largest_shift_A": 0.15, "mean_PBEsol_born_charge_along_a_b_c_e": [6.04, 5.6, 6.04]}, "O": {"largest_shift_A": 0.48, "mean_PBEsol_born_charge_along_a_b_c_e": [-2.87, -2.77, -2.87]}}, "framework's_bonds": {"ideal": 48, "lost": 0, "new": 0}, "valence_edge": {"over_the_mean_potential_at_the_oxygen_cores_eV": 121.75, "elements'_shares": {"O": 0.97}}, "conduction_edge": {"over_the_mean_potential_at_the_oxygen_cores_eV": 125.12, "elements'_shares": {"Ti": 0.76, "Hf": 0.12, "O": 0.09}}}, "changes": {"from": "perovskite BaTiO₃, stress-free", "1000 over the mean static permittivity": {"r²SCAN+rVV10": 3.5, "PBEsol": 3.4, "LDA": 11.5, "methods_agree_on_the_sign": "yes"}, "the permittivity between fields of ±1 MV/cm along the most polarisable axis": {"r²SCAN+rVV10": -8.1, "PBEsol": -15.6, "LDA": -212.2, "methods_agree_on_the_sign": "yes"}, "the gap, in eV": {"r²SCAN+rVV10": 0.62, "PBEsol": 0.67, "LDA": 0.83, "HSE06": 0.66, "dielectric-dependent hybrid": 1.01, "methods_agree_on_the_sign": "yes"}}, "r²SCAN+rVV10_structure": {"cell_A": [[8.113, 0.007, 0.004], [0.007, 8.131, -0.007], [0.004, -0.007, 8.113]], "fractional_positions": {"Ba": "0.9957 0.9977 0.0048; 0.9952 0.4977 0.0043", "Sr": "0.9913 0.0044 0.4921; 0.9861 0.5036 0.4907; 0.5093 0.0036 0.0139; 0.5033 0.0108 0.4967; 0.5079 0.5044 0.0087; 0.5033 0.5108 0.4967", "Hf": "0.2510 0.2501 0.2530; 0.2519 0.2513 0.7476; 0.2512 0.7502 0.2527; 0.2524 0.7513 0.7481; 0.7473 0.2502 0.7488; 0.7470 0.7501 0.7490", "Ti": "0.7463 0.2644 0.2545; 0.7455 0.7644 0.2537", "O": "0.2707 0.2888 0.0011; 0.9930 0.2481 0.2424; 0.2573 0.9992 0.2120; 0.2390 0.1994 0.4993; 0.9991 0.2130 0.7581; 0.2940 0.0004 0.7890; 0.2419 0.7130 0.0009; 0.9929 0.7473 0.2693; 0.2528 0.4993 0.2958; 0.2762 0.7932 0.4994; 0.9989 0.7888 0.7293; 0.2110 0.5004 0.7060; 0.7307 0.2473 0.0071; 0.5085 0.2448 0.2681; 0.7464 0.9907 0.2543; 0.7655 0.2433 0.4913; 0.5006 0.2932 0.7238; 0.7042 0.9993 0.7472; 0.7576 0.7481 0.0070; 0.5087 0.7433 0.2345; 0.7457 0.4907 0.2536; 0.7319 0.7448 0.4915; 0.5007 0.6994 0.7610; 0.7880 0.4992 0.7427"}}, "notes_on_the_results": {"doubts": ["In r²SCAN+rVV10, PBEsol and the LDA the cell is polar, so its permittivity may be a frozen ferroelectric's, and far from that at room temperature."]}, "run_times": ["a search with the learned potential PET-MAD, 3 runs (20 to 40 atoms): 61 to 262 s each on 16 vCPUs (AMD EPYC).", "PBEsol relaxation in VASP, 3 runs (40 atoms): 311 to 773 s each on 32 vCPUs (AMD EPYC).", "PBEsol forces on displaced atoms in VASP, 7 runs (40 atoms): 1,223 to 3,249 s each on 32 vCPUs (AMD EPYC, Intel Xeon).", "r²SCAN+rVV10 relaxation in VASP, 2 runs (40 atoms): 750 to 1,916 s each on 32 vCPUs (AMD EPYC, Intel Xeon).", "PBEsol permittivity and Born charges by perturbation theory in VASP, 2 runs (40 atoms): 1,745 to 2,607 s each on 32 vCPUs (AMD EPYC).", "r²SCAN+rVV10 forces on displaced atoms in VASP, 5 runs (40 atoms): 916 to 1,368 s each on 32 vCPUs (AMD EPYC, Intel Xeon).", "r²SCAN+rVV10 relaxation under constant forces in VASP, 3 runs (40 atoms): 312 to 1,909 s each on 32 vCPUs (AMD EPYC).", "r²SCAN+rVV10 levels on a fine mesh in VASP (40 atoms): 1,084 s on 32 vCPUs (AMD EPYC).", "PBEsol relaxation under constant forces in VASP, 2 runs (40 atoms): 225 to 518 s each on 32 vCPUs (AMD EPYC, Intel Xeon).", "PBEsol levels on a fine mesh in VASP, 2 runs (40 atoms): 401 to 867 s each on 32 vCPUs (AMD EPYC, Intel Xeon).", "LDA relaxation in VASP (40 atoms): 1,111 s on 32 vCPUs (Intel Xeon).", "LDA forces on displaced atoms in VASP, 2 runs (40 atoms): 961 to 1,169 s each on 32 vCPUs (AMD EPYC).", "LDA permittivity and Born charges by perturbation theory in VASP (40 atoms): 1,364 s on 32 vCPUs (AMD EPYC).", "LDA relaxation under constant forces in VASP, 2 runs (40 atoms): 252 to 264 s each on 32 vCPUs (AMD EPYC).", "LDA levels on a fine mesh in VASP (40 atoms): 657 s on 32 vCPUs (AMD EPYC).", "HSE06 single point in VASP, 3 runs (20 to 40 atoms): 410 to 1,535 s each on 32 vCPUs (AMD EPYC).", "dielectric-dependent hybrid single point in VASP (40 atoms): 1,200 s on 32 vCPUs (AMD EPYC).", "PBEsol relaxation in VASP, 6 runs (20 atoms): 121 to 265 s each on 16 vCPUs (AMD EPYC, Intel Xeon).", "PBEsol forces on displaced atoms in VASP, 4 runs (20 atoms): 451 to 845 s each on 16 vCPUs (AMD EPYC, Intel Xeon).", "r²SCAN+rVV10 relaxation in VASP, 2 runs (20 atoms): 628 to 967 s each on 16 vCPUs (AMD EPYC).", "PBEsol permittivity and Born charges by perturbation theory in VASP, 2 runs (20 atoms): 544 to 1,120 s each on 16 vCPUs (AMD EPYC, Intel Xeon).", "r²SCAN+rVV10 forces on displaced atoms in VASP, 4 runs (20 atoms): 690 to 859 s each on 16 vCPUs (AMD EPYC).", "LDA relaxation in VASP, 2 runs (20 atoms): 174 to 301 s each on 16 vCPUs (AMD EPYC, Intel Xeon).", "LDA forces on displaced atoms in VASP, 4 runs (20 atoms): 120 to 584 s each on 16 vCPUs (AMD EPYC).", "PBEsol levels on a fine mesh in VASP, 2 runs (20 atoms): 229 to 291 s each on 16 vCPUs (AMD EPYC)."]}